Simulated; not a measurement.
{"formula": "SrCa19", "space_group": "P4/mmm", "property": "electric field gradients and quadrupole couplings", "method": {"name": "r²SCAN", "program": "dft", "known_error": "In our tests on 74 crystals, 83 quadrupole couplings of various elements lay typically 10% from the measured ones, and within 25% four times in five, though small ones can be far off."}, "notes": ["The gradients are for atoms at rest. Vzz is the tensor's principal value of largest size. A coupling is the size of eQVzz/h, for the isotope's tabulated quadrupole moment Q (Stone, IAEA, INDC(NDS)-0833, 2021). A site's number counts its element's sites in the structure's order."], "caution": "Some of these results are doubtful; see the notes after them.", "values": {"sites": {"Sr": {"Vzz_1e21_V_per_m2": 0.2, "asymmetry": 0.0, "isotope": "87Sr", "quadrupole_coupling_size_MHz": 1.49, "highest_NQR_line_MHz": 0.248}, "Ca1": {"Vzz_1e21_V_per_m2": -0.46, "asymmetry": 0.0, "Vzz_axis": "along c", "isotope": "43Ca", "quadrupole_coupling_size_MHz": 0.454, "highest_NQR_line_MHz": 0.097}, "Ca2": {"Vzz_1e21_V_per_m2": 0.01}, "Ca3": {"Vzz_1e21_V_per_m2": -0.07, "asymmetry": 0.0, "Vzz_axis": "along c", "isotope": "43Ca", "quadrupole_coupling_size_MHz": 0.065, "highest_NQR_line_MHz": 0.014}, "Ca4": {"Vzz_1e21_V_per_m2": -0.01}, "Ca5": {"Vzz_1e21_V_per_m2": 0.09, "asymmetry": 0.0, "Vzz_axis": "along c", "isotope": "43Ca", "quadrupole_coupling_size_MHz": 0.09, "highest_NQR_line_MHz": 0.019}, "Ca6": {"Vzz_1e21_V_per_m2": -0.02}, "Ca7": {"Vzz_1e21_V_per_m2": -0.03}, "Ca8": {"Vzz_1e21_V_per_m2": -0.01}}}, "structure": {"cell": {"a": 5.591, "c": 28.009}, "sites": [["Sr", "1a", 0, 0, 0], ["Ca", "1c", 0.5, 0.5, 0], ["Ca", "2e", 0, 0.5, 0.5], ["Ca", "2g", 0, 0, 0.2031], ["Ca", "2g", 0, 0, 0.4011], ["Ca", "2h", 0.5, 0.5, 0.2035], ["Ca", "2h", 0.5, 0.5, 0.401], ["Ca", "4i", 0, 0.5, 0.1043], ["Ca", "4i", 0, 0.5, 0.3022]], "relaxed_in": "r²SCAN", "starting_structure": "a guess, made by putting other elements into another crystal's structure, and relaxing or resizing it with learned potentials"}, "ground_state": {"method": "r²SCAN", "program": "dft", "energy_above_hull_meV_per_atom": 3, "magnetic_order": "none"}, "notes_on_the_results": {"notes": ["At Ca1, a coarser mesh of k-points changes the gradient by 7%.", "At Ca2, a coarser mesh of k-points changes the gradient by 199%.", "At Ca3, a coarser mesh of k-points changes the gradient by 12%.", "At Ca4, a coarser mesh of k-points changes the gradient by 214%.", "At Ca5, a coarser mesh of k-points changes the gradient by 18%.", "At Ca6, a coarser mesh of k-points changes the gradient by 146%.", "At Ca7, a coarser mesh of k-points changes the gradient by 75%.", "At Ca8, a coarser mesh of k-points changes the gradient by 127%.", "At Sr, a coarser mesh of k-points may change the gradient by up to a quarter, or by 0.04 × 10²¹ V/m² where it is small.", "At Ca2 the asymmetry comes out as 0.15, with Vzz at right angles to c, and 43Ca's coupling and highest NQR line as 0.007 and 0.0015 MHz. Only Vzz is given as a value, and it shows only that the gradient is near zero, since in a metal so small a one may be mostly the k-mesh's noise.", "At Ca4 the asymmetry comes out as 0.00, with Vzz along c, and 43Ca's coupling and highest NQR line as 0.013 and 0.003 MHz. Only Vzz is given as a value, and it shows only that the gradient is near zero, since in a metal so small a one may be mostly the k-mesh's noise.", "At Ca6 the asymmetry comes out as 0.00, with Vzz along c, and 43Ca's coupling and highest NQR line as 0.018 and 0.004 MHz. Only Vzz is given as a value, and it shows only that the gradient is near zero, since in a metal so small a one may be mostly the k-mesh's noise.", "At Ca7 the asymmetry comes out as 0.98, and 43Ca's coupling and highest NQR line as 0.025 and 0.005 MHz. Only Vzz is given as a value, and it shows only that the gradient is near zero, since in a metal so small a one may be mostly the k-mesh's noise.", "At Ca8 the asymmetry comes out as 0.09, with Vzz at right angles to c, and 43Ca's coupling and highest NQR line as 0.014 and 0.003 MHz. Only Vzz is given as a value, and it shows only that the gradient is near zero, since in a metal so small a one may be mostly the k-mesh's noise.", "Where the asymmetry is near 1, Vzz's sign and axis say little."]}, "run_times": {"this_property": ["r²SCAN single point with electric field gradients, 2 runs (20 atoms): 14 s (98 k-points) and 22 s (256 k-points) on 16 vCPUs (AMD EPYC)."]}}